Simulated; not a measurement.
{"formula": "ScNb0.25Ta0.75O4", "space_group": "P2/c", "property": "random alloy", "of": {"alloy": "ScNb1-xTaxO4", "x": 0.75}, "method": {"name": "r²SCAN on a special quasirandom cell of 120 atoms, at 0 K and without the entropy of mixing; the gap is HSE06's without spin–orbit coupling, self-consistent on one k-point, plus what a dense mesh adds in the end members, and with degenerate band edges averaged", "program": "The DFT code, and icet 4.0 for the arrangement", "known_error": "In our tests on 35 oxides of early transition metals to which it gave over 4 eV, HSE06's gap was always wider than the measured one, mostly an edge of absorption, by 1.0 eV on average; in 15 alloys, mostly of tetrahedral semiconductors, its bowing was 0.2 eV off on average."}, "notes": ["A point with no name holds a band edge of an end member, and in the alloy may lie on a valley's slope.", "In our tests two codes' mixing energies differed by up to 1.3 meV per atom, which here would be 0.04 eV in the interaction parameter.", "The distances are means over each shared site's 6 nearest atoms.", "Coordinates of k are in the reciprocal axes of the conventional cell."], "caution": "Some of these results are doubtful; see the notes after them.", "values": {"band_gap_eV": 5.42, "band_gap_with_spin_orbit_eV": 5.41, "gap_type": null, "valence_top_at": "Γ", "conduction_bottom_at": "Γ", "gaps_to_the_conduction_edge_at_other_points_eV": {"near k = (0.44, 0, 0.47)": 5.51, "near k = (0.33, 0, 0.37)": 5.57, "near k = (0.49, 0.5, 0.25)": 5.62, "near k = (0, 0.5, 0.33)": 5.63, "near k = (0.07, 0, −0.35)": 5.67, "near k = (0.37, 0, 0.05)": 5.7, "near k = (0.49, 0.31, 0.03)": 5.74}, "bowing_at_this_x_eV": 1.36, "end_members_gaps_in_this_structure_eV": {"ScNbO4": 5.13, "ScTaO4": 5.84}, "mixing_energy_meV_per_atom": 0.0, "interaction_parameter_eV_per_shared_site": -0.001, "formation_energy_eV_per_atom": -3.451, "density_g_per_cm3": 6.37, "volume_Å3_per_atom": 11.64, "volume_above_vegards_law_percent": 0.0, "mean_nearest_neighbour_distances_Å": {"Nb–O": 2.01, "Ta–O": 2.0}}, "structure": {"cell": {"a": 4.81, "b": 5.689, "c": 5.107, "beta": 91.34}, "sites": [["Sc", "2e", 0, 0.1783, 0.25], [{"Nb": 0.25, "Ta": 0.75}, "2f", 0.5, 0.6791, 0.25], ["O", "4g", 0.2358, 0.1155, 0.5941], ["O", "4g", 0.2822, 0.3933, 0.0641]], "relaxed_in": "r²SCAN", "starting_structure": "one between the relaxed ScNbO4 and ScTaO4, both begun in the structure of ScNbO4, which is a calculated one from the Materials Project"}, "ground_state": {"method": "r²SCAN", "program": "dft", "energy_above_hull_meV_per_atom": 0}, "notes_on_the_results": {"notes": ["The direct and indirect gaps are too close to tell which is the smaller.", "The structure is the supercell's average, in ScNbO4's symmetry, and the atoms lie up to 0.03 Å from its sites. A learned potential took the relaxation's first steps, and DFT finished it.", "The formation energy is relative to hcp Sc (ferromagnetic in r²SCAN, unlike the real metal; the moments lower that metal by about 40 meV per Sc atom), bcc Nb, bcc Ta and O₂ molecules."]}, "run_times": {"this_property": ["r²SCAN single point, 3 runs (12 atoms): from 6 s (80 k-points) to 9 s (300 k-points) on 4 vCPUs, summing to 23 s.", "r²SCAN relaxation (12 atoms, 72 k-points, 5 steps): 10 s on 4 vCPUs (Intel Xeon 6975P-C).", "r²SCAN single point with band energies, 3 runs (12 atoms, 72 k-points): from 11 s (bands at 10 k-points) to 14 s (bands at 31 k-points) on 4 vCPUs (Intel Xeon), summing to 37 s.", "The learned potential PET-MAD, first guess at the structure, which DFT may not use (12 atoms): 13 s on 4 vCPUs (AMD EPYC).", "r²SCAN single point, 3 runs (12 atoms): from 6 s (80 k-points) to 13 s (300 k-points) on 4 vCPUs (AMD EPYC), summing to 28 s.", "r²SCAN relaxation (12 atoms, 72 k-points, 5 steps): 10 s on 4 vCPUs (AMD EPYC).", "r²SCAN relaxation (120 atoms, 2×2×2 k-mesh, 5 steps): 68 s on 16 vCPUs (AMD EPYC).", "r²SCAN single point with band energies, 2 runs: 5 s (12 atoms, 72 k-points, bands at 147 k-points) and 43 s (120 atoms, 1 k-point, bands at 10 k-points) on 16 vCPUs (AMD EPYC).", "r²SCAN single point with band energies, 4 runs (12 atoms): from 4 s (10 k-points, bands at 9 k-points) to 11 s (72 k-points, bands at 39 k-points) on 4 vCPUs (AMD EPYC), summing to 27 s.", "The learned potential PET-MAD, relaxations of the shaken end members, with the choice of their supercell (120 atoms): 79 s on 4 vCPUs (AMD EPYC).", "HSE06 single point with band energies, 4 runs (12 atoms, bands at 9 k-points): from 11 s (40 k-points) to 19 s (10 k-points) on 16 vCPUs (AMD EPYC), summing to 58 s.", "icet and the learned potential PET-MAD, search for a special quasirandom structure, and its relaxation to start DFT from (120 atoms): 41 s on 4 vCPUs (AMD EPYC).", "r²SCAN+SOC single point with band energies, 2 runs (12 atoms, 10 k-points, bands at 9 k-points): 10 s each on 4 vCPUs (AMD EPYC).", "HSE06 single point with unfolded bands (120 atoms, 1 k-point, bands at 9 k-points): 51 min on 16 vCPUs (AMD EPYC).", "Together these used 15 vCPU-hours.", "Its runs, timed or not, include those on its pure end members."]}}